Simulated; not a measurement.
{"formula": "Y8PTe4S3", "space_group": "R-3m", "property": "orbital make-up of the electronic states", "method": {"name": "r²SCAN+rVV10, with Löwdin's projections of the states", "program": "our DFT code", "known_error": "In our tests on 61 crystals, our DFT code and VASP agreed within 0.05 eV on a centre and 1 point on a share nine times in ten, but another choice of orbitals often changes a share by 10 to 60% of itself, and typically moves a centre by 0.1 eV, or by 0.3 for an early metal's d and 0.7 for a metal's p."}, "notes": ["Our DFT code projects the states on free atoms' orbitals, made orthogonal by Löwdin's method, and our own script averages over energy, so counts and shares are approximate.", "A shell's centre is the mean energy of the middle 80% of its filled states, over all its element's atoms, and its marks are the means around their 10% and 90% points. Its count includes its share of the bonds, so a formally empty shell has one too.", "Energies are from the Fermi level, and states are counted down to −17 eV. A shell may have gaps between its marks, so its centre is a mean and needn't be a level. Weight in a distant band can pull a mark far out, and the centre too.", "Densities of states are of both spins, and are converged to about 5%, except beside narrow peaks and in dips. Those at the Fermi level are averaged over about 0.1 eV, so beside a steep edge they take in its tail.", "The rest of the states lies in shells that aren't named, such as most elements' outer s, or in no orbital, as between the atoms. Most metals' empty p shells aren't projected on, so their neighbours' counts and shares take in part of that weight.", "The d shell of Y is wide enough to take in part of the neighbours' states, so its weight in the filled states and at the Fermi level can be too high.", "These states are calculated without spin–orbit coupling, which would split Te 5p."], "values": {"filled_shells": {"Y 4d": {"electrons_per_atom": 2.2, "centre_eV": null, "lower_mark_eV": null, "upper_mark_eV": -0.4}, "P 3p": {"electrons_per_atom": 3.9, "centre_eV": -3.63, "lower_mark_eV": -4.8, "upper_mark_eV": -2.9}, "Te 5s": {"electrons_per_atom": 1.6, "centre_eV": -12.45, "lower_mark_eV": -12.8, "upper_mark_eV": -11.9}, "Te 5p": {"electrons_per_atom": 4.6, "centre_eV": -4.03, "lower_mark_eV": -5.5, "upper_mark_eV": -2.7}, "S 3p": {"electrons_per_atom": 4.6, "centre_eV": -5.57, "lower_mark_eV": -6.3, "upper_mark_eV": -4.4}}, "states_at_the_fermi_level_per_eV_per_atom": 0.26, "mean_states_per_eV_per_atom_in_ranges_from_the_fermi_level": {"−1.5 to 0 eV": 0.28, "−0.3 to 0 eV": 0.36, "0 to 0.3 eV": 0.23, "0 to 1.5 eV": 0.53}, "shares_at_the_fermi_level_percent": {"Y 4d": 84, "Te 5p": 5, "S 3p": 2, "P 3p": 1, "the rest": 7}, "states_at_the_fermi_level_per_eV_per_atom_of_its_element": {"Y 4d": 0.44, "P 3p": 0.04, "Te 5s": 0.004, "Te 5p": 0.055, "S 3p": 0.033}}, "structure": {"cell": {"a": 8.146, "c": 20.88}, "sites": [["Y", "6c", 0, 0, 0.2652], ["Y", "18h", 0.1654, 0.8346, 0.0684], ["P", "3a", 0, 0, 0], ["Te", "3b", 0, 0, 0.5], ["Te", "9d", 0.5, 0, 0.5], ["S", "9e", 0.5, 0, 0]], "relaxed_in": "r²SCAN+rVV10", "starting_structure": "a calculated one from the Alexandria database"}, "ground_state": {"method": "r²SCAN+rVV10", "program": "our DFT code", "energy_above_hull_meV_per_atom": 23, "magnetic_order": "none"}, "notes_on_the_results": {"notes": ["Part of Y 4d lies far down, among the s bands, which pull its lower mark down to −9.8 eV, and can pull its centre too, which comes out at −3.50 eV, so neither is given as a value.", "Within 1.5 eV of the Fermi level the density of states, per eV and atom and averaged over about 0.1 eV, is highest (0.85) at the upper end of that range. Within 1.5 eV of the Fermi level it is lowest (0.080) at the lower end of that range."]}, "run_times": {"this_property": ["Our DFT code, r²SCAN+rVV10 single point with density of states (16 atoms, 6×6×6 k-mesh, 10×10×10 k-mesh for the density of states): 49 s on 16 vCPUs (AMD EPYC)."]}}